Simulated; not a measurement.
{"formula": "LiVO3", "space_group": "C2/c", "property": "orbital make-up of the electronic states", "method": {"name": "r²SCAN, with Löwdin's projections of the states", "program": "our DFT code", "known_error": "In our tests on 61 crystals, our DFT code and VASP agreed within 0.05 eV on a centre and 1 point on a share nine times in ten, but another choice of orbitals often changes a share by 10 to 60% of itself, and typically moves a centre by 0.1 eV, or by 0.3 for an early metal's d and 0.7 for a metal's p."}, "notes": ["Our DFT code projects the states on free atoms' orbitals, made orthogonal by Löwdin's method, and our own script averages over energy, so counts and shares are approximate.", "A shell's centre is the mean energy of the middle 80% of its filled states, over all its element's atoms, and its marks are the means around their 10% and 90% points. Its count includes its share of the bonds, so a formally empty shell has one too.", "What a shell has below the lowest energy that is counted, as in the 2s bands of N, O and F, is left out, so its count can be short.", "Energies are from the valence-band top, and states are counted down to −12 eV. A shell may have gaps between its marks, so its centre is a mean and needn't be a level. Weight in a distant band can pull a mark far out, and the centre too.", "The shares of the highest filled and the lowest empty state are means over any states that are degenerate with them. Those within 0.3 eV can differ, since a flatter band nearby can outweigh that state.", "The rest of the states lies in shells that aren't named, such as most elements' outer s, or in no orbital, as between the atoms. Most metals' empty p shells aren't projected on, so their neighbours' counts and shares take in part of that weight.", "The remaining notes are on the crystal's structure and ground state.", "In a chromate or an alkali metal's vanadate, the gap in r²SCAN can be too wide, as four were by 15 to 23% in our tests."], "structure": {"cell": {"a": 10.228, "b": 8.348, "c": 5.838, "beta": 111.24}, "sites": [["Li", "4e", 0, 0.0794, 0.25], ["Li", "4e", 0, 0.7214, 0.25], ["V", "8f", 0.2149, 0.4047, 0.2357], ["O", "8f", 0.1119, 0.1116, 0.6635], ["O", "8f", 0.1475, 0.4707, 0.9224], ["O", "8f", 0.1478, 0.2266, 0.221]], "relaxed_in": "r²SCAN", "starting_structure": "a calculated one from the Materials Project"}, "values": {"filled_shells": {"V 3d": {"electrons_per_atom": 2.9, "centre_eV": -2.99, "lower_mark_eV": -4.0, "upper_mark_eV": -1.4}, "O 2p": {"electrons_per_atom": 4.8, "centre_eV": -1.99, "lower_mark_eV": -3.8, "upper_mark_eV": -0.4}}, "shares_within_0.3_eV_of_the_valence_band_top_percent": {"O 2p": 97, "V 3d": 1, "the rest": 2}, "shares_within_0.3_eV_of_the_conduction_band_bottom_percent": {"V 3d": 73, "O 2p": 23, "the rest": 3}, "shares_of_the_highest_filled_state_percent": {"O 2p": 97, "V 3d": 1, "the rest": 1}, "shares_of_the_lowest_empty_state_percent": {"V 3d": 76, "O 2p": 21, "the rest": 4}}, "ground_state": {"method": "r²SCAN", "program": "our DFT code", "energy_above_hull_meV_per_atom": 0, "magnetic_order": "none"}, "run_times": {"this_property": ["Our DFT code, r²SCAN single point with density of states (20 atoms, 80 k-points, 810-point k-mesh for the density of states): 22 s on 16 vCPUs (AMD EPYC)."]}}